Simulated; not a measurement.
{"formula": "Rb2Fe2O(AsO4)2", "space_group": "Pnma", "property": "relaxed structure and formation energy", "method": {"name": "r²SCAN+U (U = 2.5 eV on Fe)", "program": "dft", "known_error": "On oxides and halides with a U in our tests, it missed measured formation enthalpies by 0.03 eV per atom and volumes by 1% on average. Its competing phases and elements may have used any of our builds. Put on one zero, their energies agreed within 0.13 meV per atom in nine of ten, but about one magnetic run in fifty ended in another state."}, "notes": ["The hull is built from a list of measured and predicted phases of these elements, in the same method. Most of those were relaxed by a learned potential and then loosely by DFT, which in a few left the potential's cell as it was.", "The energies of the metals with a U, and of O₂, F₂ and Cl₂, each have a shift that is fitted to measured formation enthalpies.", "A label such as Rb1 counts that element's sites, in the structure's order.", "The formation energy is relative to bcc Rb, Fe's fitted energy, black As (not its usual form) and O₂'s fitted energy.", "Our list of phases has no other structure of this formula, so none was compared.", "A non-collinear magnetic order, of which none was calculated, may be lower.", "In our tests on oxides, the gap in r²SCAN with a U missed measured ones by 0.5 eV on average, and was about as often too wide as too narrow.", "r²SCAN+U can choose the wrong magnetic order, or give one to a crystal that really has none."], "values": {"formation_energy_eV_per_atom": -1.765, "energy_above_hull_meV_per_atom": 0, "band_gap_eV": 1.98, "gap_is_direct": true, "least_direct_gap_eV": 1.98, "density_g_per_cm3": 4.12, "volume_Å3_per_atom": 15.47, "magnetic_order": "antiferromagnetic", "kind_of_order_is_decided_in_this_method": true, "net_moment_μB_per_formula_unit": 0.0, "dimensions_of_bonding": 3, "is_polar": false, "nearest_neighbours_Å": {"As–O": 1.65, "Fe–O": 1.92, "Rb–O": 2.7}, "neighbours": {"Rb1": "7 O at 2.89 to 3.27 Å [2 more O at 3.70 Å]", "Rb2": "8 O at 2.70 to 3.12 Å [2 more O at 3.69 Å]", "Fe1": "6 O (2 at 1.93, 2 at 2.04 and 2 at 2.05 Å) [FeO₆ octahedron, angles 83 to 97°]", "Fe2": "6 O (4 at 1.92 to 1.99 and 2 at 2.27 Å) [FeO₆ octahedron, uneven bonds, angles 77 to 102°]", "As1 and As2": "4 O at 1.65 to 1.73 Å [AsO₄ tetrahedron]", "O1": "3 Fe (1 at 1.92 and 2 at 1.93 Å) and 1 Rb at 3.24 Å", "O2": "1 As at 1.66 Å and 4 Rb (1 at 2.89 and 3 at 2.98 Å)", "O3": "1 As at 1.65 Å and 3 Rb (1 at 2.70 and 2 at 3.09 Å)", "O4": "1 As at 1.73 Å and 2 Fe at 2.05 Å", "O5": "1 As at 1.68 Å, 1 Fe at 1.93 Å (As–O–Fe 137°) and 1 Rb at 3.12 Å", "O6": "1 As at 1.71 Å, 1 Fe at 1.99 Å (As–O–Fe 130°) and 2 Rb at 3.00 and 3.27 Å", "O7": "1 As at 1.72 Å, 2 Fe at 2.04 and 2.27 Å and 1 Rb at 2.95 Å"}, "shortest_distances_of_other_pairs_Å": {"Fe–Fe": 2.9, "Rb–As": 3.32, "Rb–Fe": 3.87}, "lowest_mixture_of_other_formulas": [{"formula": "RbFeAs2O7", "space_group": "P-1", "share_of_atoms": 0.419, "formation_energy_eV_per_atom": -1.674, "structure_is_by_analogy": true}, {"formula": "Rb5As3O10", "space_group": "P2_12_12_1", "share_of_atoms": 0.343, "formation_energy_eV_per_atom": -1.864, "structure_is_by_analogy": true}, {"formula": "Fe2O3", "space_group": "R-3c", "share_of_atoms": 0.238, "formation_energy_eV_per_atom": -1.703, "structure_is_from": "the Materials Project"}], "energy_above_that_mixture_meV_per_atom": -19}, "structure": {"cell": {"a": 8.579, "b": 5.809, "c": 18.63}, "sites": [["Rb", "4c", -0.036, 0.25, 0.2309], ["Rb", "4c", 0.3936, 0.25, 0.8642], ["Fe", "4a", 0, 0, 0], ["Fe", "4c", 0.2844, 0.25, 0.0658], ["As", "4c", 0.176, 0.25, 0.444], ["As", "4c", 0.3204, 0.25, 0.6429], ["O", "4c", 0.0605, 0.25, 0.0626], ["O", "4c", 0.1832, 0.25, 0.355], ["O", "4c", 0.415, 0.25, 0.7199], ["O", "4c", 0.4596, 0.25, 0.5755], ["O", "4c", 0.4916, 0.25, 0.0253], ["O", "8d", 0.2036, 0.0125, 0.6342], ["O", "8d", 0.2327, 0.5104, 0.978]], "relaxed_in": "r²SCAN+U (U = 2.5 eV on Fe)", "before_relaxation": {"source": "a calculated one from the Materials Project", "space_group": "Pnma", "cell": {"a": 8.703, "b": 5.883, "c": 19.109}, "sites": [["Rb", "4c", 0.0063, 0.25, 0.2249], ["Rb", "4c", 0.3887, 0.25, 0.8615], ["Fe", "4a", 0, 0, 0], ["Fe", "4c", 0.2848, 0.25, 0.0616], ["As", "4c", 0.1783, 0.25, 0.4439], ["As", "4c", 0.3184, 0.25, 0.6403], ["O", "4c", 0.0578, 0.25, 0.0624], ["O", "4c", 0.1916, 0.25, 0.3558], ["O", "4c", 0.4092, 0.25, 0.7177], ["O", "4c", 0.4607, 0.25, 0.5742], ["O", "4c", 0.4932, 0.25, 0.0261], ["O", "8d", 0.2026, 0.0099, 0.6318], ["O", "8d", 0.2325, 0.5076, 0.9785]]}}, "notes_on_the_results": {"notes": ["DFT reaches this structure both by itself and after a learned potential has taken the relaxation's first steps. No distortion of lower symmetry was looked for, except any that an order of spins or orbitals brings, so the crystal may be unstable against one.", "Through its 6 O, Fe1 shares edges with 4 Fe, and corners with 4 As. Through its 6 O, Fe2 shares edges with 2 Fe, and corners with 5 As. Through its 4 O, As1 shares corners with 5 Fe. Through its 4 O, As2 shares corners with 4 Fe. That count leaves out Rb.", "The relaxed crystal is itself among the listed phases, one from the Materials Project, and the Materials Project or the COD lists a sample in its space group.", "Occupations of the d shells' natural orbitals, out of 1 for each spin, with U = 2.5 eV on Fe: Fe1, majority 1.00 × 3, 0.99 × 2 and minority 0.29, 0.22, 0.10, 0.09, 0.08; Fe2, majority 1.00 × 2, 0.99 × 3 and minority 0.26, 0.19, 0.12, 0.11, 0.08.", "The band gap is direct, at the zone-boundary point k = (0.5, 0, 0). The conduction bands are as low at Γ, to within 0.01 eV. Here k is in the reciprocal axes of the conventional cell."]}, "run_times": {"relaxation_and_ground_state": ["The learned potential PET-OMat, first guess at the structure, which DFT may not use (60 atoms): 14 s on 4 vCPUs (AMD EPYC).", "r²SCAN+U single point, 36 runs (spin-polarised): from 12 s (60 atoms, 12 k-points, light settings) to 83 s (120 atoms, 8 k-points, light settings) on 16 vCPUs, summing to 18 min.", "r²SCAN+U single point (60 atoms, 12 k-points, light settings): 20 s on 4 vCPUs (Intel Xeon).", "r²SCAN+U relaxation, 4 runs (60 atoms, spin-polarised, 6 steps): from 33 s to 41 s (both of those: 12 k-points) on 16 vCPUs (AMD EPYC), summing to 2.5 min.", "r²SCAN+U single point with band energies, 2 runs (60 atoms, 48 k-points, spin-polarised): 59 s (bands at 12 k-points) and 80 s (bands at 26 k-points) on 16 vCPUs (AMD EPYC).", "Together these used 6.2 vCPU-hours."]}}